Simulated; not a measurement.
{"defect": "Ge in place of Si", "place": "1.2 Å into the amorphous SiO₂ from interface 1, strained Si₀.₇₅Ge₀.₂₅(001) under SiO₂", "stack": "SiO₂ on strained Si₀.₇₅Ge₀.₂₅(001)", "series": ["Ge on the Si site of amorphous SiO₂ in a stack of SiO₂ on strained Si₀.₇₅Ge₀.₂₅(001), by its depth at interface 1, strained Si₀.₇₅Ge₀.₂₅(001) under SiO₂", "an impurity on one Si site of amorphous SiO₂ (at atom Si131) in a stack of SiO₂ on strained Si₀.₇₅Ge₀.₂₅(001), by its element"], "model": "The clean cell has 208 atoms and is 10.9 × 10.9 Å in the plane. It repeats 18 Å of Si₀.₇₅Ge₀.₂₅ and 12 Å of amorphous SiO₂, with no vacuum. In the plane the Si₀.₇₅Ge₀.₂₅ has r²SCAN's lattice constant of Si (a = 5.444 Å). The alloy is ordered, but its atoms that bond to the film's anions are all Si, and so are those that bear H. Its band edges are those of a 16-atom cell of another order, which in r²SCAN lay within 0.06 eV (about 10% of the gap) of the mean of six random 64-atom ones. The film is one small, fully bonded network of about 2.2 g/cm³, which stands in for the glass. The channel's atoms with one, two and three bonds to O number 2, 5 and 2 at interface 1, and 2, 5 and 0 at interface 2. The cell has the bonds of a model of SiO₂ on Si(001). That is one of 48 networks that were annealed by switching bonds under a model of springs, with six H atoms on chosen sorts of site. The learned potential PET-MAD relaxed the lowest, and r²SCAN chose among eight for a low energy, a clean gap, a small field in the channel and a usual density. The cell was aged until 47 anneals and pushes with PET-MAD proposed nothing that r²SCAN put 0.01 eV lower. r²SCAN then relaxed its atoms and its period. A real interface has many local structures, and this is only one. The disorder of so small a cell leaves a built-in field of about 0.5 V/nm in the film, in HSE06, which shifts its levels with depth. The alloy's order has two planes of pure Si and two of half Ge in turn, which a trend with depth will follow. The three planes beside interface 2 have no Ge.", "method": "Plane-wave PAW DFT in our DFT code, with waves that fade out about a cutoff of 510 eV and end at 561, the one k-point (¼, ¼, ¼) and 0.01 eV of Gaussian smearing. The meta-GGA r²SCAN and the screened hybrid HSE06 each relaxed all the atoms, at a fixed lattice. The learned potential PET-MAD, which knows no charge, relaxed 44 starts near this site and proposed 9 forms. Rough neutral single points, and then the relaxed states' orbitals, suggested which charges could be stable with the Fermi level between about -1.6 and 2.5 eV on HSE06's scale below. No charge past ±4 was tried, nor past ±2 in a cell that differs from the clean one only by an O atom or an added H. r²SCAN relaxed the likeliest forms, and some that were built by rule, with the charge +2, +1, 0 or −1. In each charge that it held, it also relaxed any new form among the lowest two that another learned potential found from those forms and 32 or more distortions. That search had two rounds, whose starts and forms are counted together, repeats included. The second had more and other distortions, and handed up to twice as many forms to r²SCAN. HSE06 relaxed the lowest of them and further starts, with the charge 0 or −1. Each charge's lowest state was then solved again, in every functional, with a free spin and a search for lower electronic states. A charge counts only if it stays at the defect. Its periodic images are removed by this study's own solution of Komsa and Pasquarello's model, with a Gaussian charge and a fitted dipole between layers of calculated permittivity, lined up at the far atoms. As a check, HSE06 relaxed each state again in a cell of twice the area, without that search. A layer's band edges are calculated apart, in the same functional on a k-mesh, and lined up by the potential at its inner atoms. They are the bulk material's, and lack a thin layer's confinement, though a monolayer's are those of the lone sheet. A crystal's have r²SCAN's shift from spin–orbit coupling, which nothing else has, and a glass's lie in the tails of its bands. No energy has vibrations or temperature.", "known_errors": "Against 10 measured levels of dangling bonds at Si and SiC under SiO₂, HSE06 was 0.58 eV off on average (28% of the gap). That failed our check, as it did no better between like cases than predicting no change. On Si its +1/0 levels were on average 0.31 eV too low (28%), and its 0/−1 levels 0.13 eV too high (12%). On SiC those of a C adatom over a second-layer C, which may not be the measured centre, were 2.01 eV too high (62%). Against 46 measured levels of main-group defects in bulk crystals, placed in the middle of such stacks' channels, HSE06 gave a value for 43, and was 0.13 eV off on average (7% of the gap). That missed our marks, but beat predicting no change between like cases. Against 24 measured levels of transition metals placed likewise, HSE06 was 0.18 eV off on average (13% of the gap). That passed our check. Against 9 measured levels in insulators, which are less surely assigned, HSE06 gave a value for 7, and was 0.54 eV off on average (8% of the insulator's calculated gap), mostly too low. That missed our marks, but beat predicting no change between like cases. Against 36 measured valence offsets at insulators, HSE06 was 0.73 eV off on average (36% of their size), mostly too low. That missed our marks, but beat predicting no change between like cases. HSE06's isotropic hyperfine couplings were a median of 22% from 9 measured ones. That missed our marks, but beat predicting no change between like cases. A 4×4 k-mesh moved r²SCAN's formation energies of seven defects by up to 0.03 eV (about 1%) in a stack on Si that is 12 Å wide, and a Si vacancy's by 0.18 eV (about 5%) in one of 11 Å. The search for forms had one round unless the method says two, and it can miss a lower one, above all in a glass. After one round, a harder search put some charge over 0.1 eV lower in r²SCAN in 18 of 70 random defects, by 0.55 eV on average (19% of those formation energies) and up to 1.3. After two, a third round did so in 8 of 50 others, by 0.47 eV on average (23% of those formation energies) and up to 1.0. A state with fewer than two unpaired electrons had our DFT code's light search for lower electronic states, and its standard one lowered none of 180 such states. In 139 defects, VASP's r²SCAN levels on the same structures differed by 0.02 eV on average (0.8% of the first layer's HSE06 gap).", "notes": ["None of the other charges that were tried gave HSE06 a deep level in that range. This cell can't show a shallow level.", "The defect may have further levels in its own layer's wider gap, since a charge whose orbital lies in the bands of Si₀.₇₅Ge₀.₂₅ can't be kept on it here."], "conventions": "Edges, levels and orbitals count from each functional's own valence edge of Si₀.₇₅Ge₀.₂₅, where that layer comes nearest to the defect. A formation energy has the Fermi level there, and exchanges atoms with Ge and Si. A solid element has its r²SCAN structure, a dense k-mesh, and no spin unless it's Cr, Mn, Fe, Co or Ni. Atoms keep their numbers in the clean stack. The near atoms' places count from the defect's centre, with z across the layers. Each is at its periodic image nearest that, so a bond may cross the cell's edge. An IAO charge is an atom's charge in our DFT code's intrinsic atomic orbitals.", "the_site_in_the_clean_stack_in_HSE06": {"atoms": [{"atom": "Si131", "bonds_angstrom": ["O 1.610", "O 1.615", "O 1.623", "O 1.629"], "bond_angles_degrees": [106.8, 107.3, 109.0, 110.2, 111.5, 112.0], "iao_charge": 1.83}]}, "band_edges_eV": {"HSE06": {"Si₀.₇₅Ge₀.₂₅": {"valence": 0.0, "conduction": 0.91}, "amorphous SiO₂": {"valence": -3.82, "conduction": 3.65}}, "HISS": {"Si₀.₇₅Ge₀.₂₅": {"valence": 0.0, "conduction": 1.17}, "amorphous SiO₂": {"valence": -4.34, "conduction": 4.2}}, "TASK": {"Si₀.₇₅Ge₀.₂₅": {"valence": 0.0, "conduction": 0.84}, "amorphous SiO₂": {"valence": -3.64, "conduction": 4.86}}, "r²SCAN": {"Si₀.₇₅Ge₀.₂₅": {"valence": 0.0, "conduction": 0.57}, "amorphous SiO₂": {"valence": -3.22, "conduction": 3.14}}, "G₀W₀ from HSE06, in the bulk crystal, on HSE06's scale, with no like correction to the defect's levels": {"known_error": "G₀W₀'s edges aren't shown to be better than the hybrids'. It has no vertex terms or vibrations, its gap of Si is 1.41 eV, or 26% over the 1.12 measured at room temperature, and a start from r²SCAN made seven crystals' gaps 6 to 15% narrower.", "Si₀.₇₅Ge₀.₂₅": {"valence": -0.55, "conduction": 0.63}}}, "lowest held charges as the Fermi level rises through the gap of Si₀.₇₅Ge₀.₂₅": {"HSE06": ["0"], "HISS": ["0"], "TASK": ["0"], "r²SCAN": ["0"]}, "charge_states": [{"charge": "0", "formation_energy_eV": {"HSE06": 3.69, "HISS": 3.88, "r²SCAN": 3.77}, "in_HSE06": {"net_spin_moment_mu_B": 0, "atoms": [{"atom": "Ge209", "bonds_angstrom": {"O190": 1.721, "O204": 1.729, "O196": 1.739, "O191": 1.744}, "bond_angles_degrees": [104.8, 106.6, 109.1, 109.9, 113.0, 113.1], "iao_charge": 1.7}], "new_bonds_angstrom": {"O190–Ge209": 1.72, "O191–Ge209": 1.74, "O196–Ge209": 1.74, "O204–Ge209": 1.73}, "largest_move_of_a_host_atom_angstrom": {"within 5 Å": 0.19, "beyond": 0.1}, "included_correction_for_periodic_images_eV": 0.0, "near_atoms_angstrom": {"Ge209": [0.0, 0.0, 0.0], "O190": [1.48, -0.41, -0.78], "O204": [0.46, 0.48, 1.6], "O196": [-0.7, 1.4, -0.76], "O191": [-1.06, -1.39, -0.02], "Si134": [0.29, 1.83, 2.47], "Si125": [-2.66, -1.69, 0.18], "Si99": [2.08, -1.1, -2.12], "Si104": [-1.26, 2.1, -2.13], "O179": [-1.3, 2.08, 2.67], "O201": [-2.91, -1.36, 1.77], "O192": [0.94, 3.16, 1.8], "H109": [-1.05, -3.71, -0.9], "O166": [1.83, -2.67, 2.44], "Ge91": [0.44, -2.26, -3.39], "Ge103": [-3.71, -0.51, -1.7], "O183": [3.29, -0.38, 2.52]}}, "change of HSE06's formation energy in a cell of twice the area, eV": 0.0, "higher_forms_without_the_electronic_search": {"r²SCAN": [{"eV_higher": 0.57, "net_spin_moment_mu_B": 0, "new_bonds_angstrom": {"Ge103–O191": 1.82, "Si104–Ge209": 2.61, "Si125–O196": 1.63, "O190–Ge209": 1.77, "O196–Ge209": 1.8, "O204–Ge209": 1.77}, "broken_bonds_angstrom": {"Ge103–Si125": 3.2, "Si104–O196": 3.86}}]}}], "to_add_to_HSE06's_formation_energies_eV": {"with Si from amorphous SiO₂ that is in equilibrium with the element O": -8.58}, "charges_tried_and_not_held": {"HSE06": {"−1": "an electron lay in the stack's own empty states, wholly or in part"}, "r²SCAN": {"+2": "a hole lay in the stack's own filled states, wholly or in part", "+1": "a hole lay in the stack's own filled states, wholly or in part", "−1": "an electron lay in the stack's own empty states, wholly or in part"}}, "agreement_of_the_functionals": {"formation_energies_of_one_sign": "1 of 1"}, "run_times": ["r²SCAN relaxation in our DFT code, 8 runs (208 atoms): 37 to 217 s each on 16 vCPUs (AMD EPYC, Intel Xeon).", "search of the defect's forms with the learned potential PET-MAD, 2 runs (208 atoms): 155 to 227 s each on 16 vCPUs (Intel Xeon).", "r²SCAN single point with a search for lower states in our DFT code, 2 runs (208 atoms): 97 to 131 s each on 16 vCPUs (AMD EPYC, Intel Xeon).", "r²SCAN rough single points on the proposed forms in our DFT code, 2 runs (208 atoms): 17 to 87 s each on 16 vCPUs (Intel Xeon, Intel Xeon 6975P-C).", "relaxations with a learned potential, and not DFT, 2 runs (208 atoms): 4 to 6 s each on one shared H100.", "HSE06 relaxation in our DFT code, 3 runs (208 atoms): 206 to 1,999 s each on 16 vCPUs (AMD EPYC, Intel Xeon).", "HSE06 single point with a search for lower states in our DFT code (208 atoms): 34 s on one H100.", "HSE06 single point with a search for lower states in our DFT code (208 atoms): 614 s on 32 vCPUs (AMD EPYC).", "HISS single point with a search for lower states in our DFT code (208 atoms): 511 s on 32 vCPUs (AMD EPYC).", "HISS single point with a search for lower states in our DFT code (208 atoms): 58 s on one H200.", "TASK single point with a search for lower states in our DFT code, 2 runs (208 atoms): 91 to 137 s each on 16 vCPUs (AMD EPYC, Intel Xeon).", "HSE06 relaxation in our DFT code (416 atoms): 40 s on one H200.", "HSE06 relaxation in our DFT code (416 atoms): 547 s on 32 vCPUs (AMD EPYC)."]}